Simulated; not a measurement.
{"formula": "CoGaF5", "space_group": "C2/c", "property": "electronic permittivity and Born charges", "method": {"name": "HSE06 perturbation theory, with the ions held, on the structure from r²SCAN+U (U = 2.3 eV on Co), in its magnetic order", "program": "dft", "known_error": "In our tests of HSE06 on 15 magnetic insulators, beside four in which it gave no value or didn't finish, the electronic permittivity was typically 6% from the measured one, and no crystal's mean error was much over 10%, except in two compounds of Eu, whose values were 20 and 51% too high."}, "notes": ["The indices and the reflectance, at normal incidence, hold well below the gap and above the vibrations, and the polarisability is by Clausius and Mossotti's relation. A single permittivity is a mean over directions, and the single index and the reflectance follow from the mean electronic permittivity. The principal indices are listed lowest first, and the birefringence is their spread.", "Tensors have x along a and y in the plane of a and b, and a Born tensor is that of the atom at its site's listed position, with a row for each direction of the field. An element's sites are numbered in the structure's order.", "The structure's stability wasn't tested in HSE06.", "The remaining notes are on the crystal's structure and ground state.", "In our tests on five chlorides and bromides, the gap in r²SCAN with a U was up to 1.5 eV too narrow. We have tested no fluoride, whose gap may be several eV too narrow.", "r²SCAN+U can choose the wrong magnetic order, or give one to a crystal that really has none."], "structure": {"cell": {"a": 8.36, "b": 6.108, "c": 7.324, "beta": 115.33}, "sites": [["Co", "4e", 0, 0.4692, 0.25], ["Ga", "4a", 0, 0, 0], ["F", "4e", 0, 0.0989, 0.25], ["F", "8f", 0.034, 0.2984, 0.9654], ["F", "8f", 0.2413, 0.0507, 0.6317]], "relaxed_in": "r²SCAN+U (U = 2.3 eV on Co)", "starting_structure": "a calculated one from the Alexandria database"}, "values": {"electronic_permittivity": 2.23, "refractive_index": 1.49, "principal_refractive_indices": [1.484, 1.493, 1.5], "birefringence": 0.017, "reflectance_below_the_gap": 0.039, "electronic_polarisability_Å3_per_formula_unit": 5.86, "electronic_permittivity_tensor": [[2.23, 0, 0.02], [0, 2.23, 0], [0.02, 0, 2.22]], "born_charges_e": [{"site": "Co", "mean": 2.36, "tensor": [[2.44, 0, 0.05], [0, 2.29, 0], [0.09, 0, 2.35]]}, {"site": "Ga", "mean": 3.21, "tensor": [[3.2, -0.18, 0.07], [-0.02, 3.24, 0.17], [0.02, 0.05, 3.19]]}, {"site": "F1", "mean": -1.18, "tensor": [[-0.85, 0, 0.41], [0, -1.13, 0], [0.4, 0, -1.56]]}, {"site": "F2", "mean": -1.12, "tensor": [[-0.77, -0.15, 0.2], [-0.1, -1.5, 0.18], [0.2, 0.21, -1.08]]}, {"site": "F3", "mean": -1.08, "tensor": [[-1.62, -0.08, -0.46], [-0.03, -0.7, -0.01], [-0.46, -0.04, -0.91]]}]}, "ground_state": {"method": "r²SCAN+U", "program": "dft", "energy_above_hull_meV_per_atom": 57, "magnetic_order": "antiferromagnetic"}, "run_times": {"this_property": ["HSE06 single point (14 atoms, 16 k-points, spin-polarised): 66 s on 16 vCPUs (Intel Xeon).", "HSE06 DFPT permittivity and Born charges with their ground state (14 atoms, 16 k-points, further k-points of its own for the field's response, spin-polarised): 4.6 min on 16 vCPUs (Intel Xeon).", "Together these used 91 vCPU-minutes."]}}